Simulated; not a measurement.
{"formula": "Cd2ZnS3", "space_group": "Imm2", "property": "point defect", "of": {"defect": "interstitial H"}, "method": {"name": "DD-RSH-CAM supercell at one k-point, with the atoms held where r²SCAN left them after a search in PBEsol, and corrected for its size", "program": "VASP 6.6.1, with our DFT code for the band gap and the permittivities, and pydefect 0.10.1 for the correction", "known_error": "Hydrogen's levels were 0.13 eV from measured ones on average in eight semiconductors."}, "notes": ["Charges from +1 to −1 were calculated, in a supercell of 48 atoms whose images lie 9.9 Å apart. There, at one mean-value k-point, away from Γ, VASP relaxed twelve defect structures with PBEsol, and then, with r²SCAN, the best at each charge that the defect held. A relaxation stops, often at its first step in the second functional, once it is predicted to gain under 4 meV more in the first or 8 meV in the second, and that gain is counted. One that runs out of steps may have up to 50 meV left. The size correction (after Kumagai and Oba) uses a static permittivity of 8.9 to 9.2 by axis.", "Only its likeliest places were calculated, so a lower one may have been missed. Only the nearest neighbours are listed, so longer bonds may be left out.", "The remaining notes are on the crystal's structure and ground state.", "The gap in r²SCAN is typically 20 to 30% too narrow, by our tests."], "structure": {"cell": {"a": 4.013, "b": 12.119, "c": 5.743}, "sites": [["Cd", "4d", 0, 0.3368, 0], ["Zn", "2a", 0, 0, 0.0013], ["S", "2b", 0, 0.5, 0.7219], ["S", "4d", 0, 0.1578, 0.7689]], "relaxed_in": "r²SCAN", "starting_structure": "a calculated one from the Alexandria database"}, "values": {"host_band_gap_eV": 2.96, "stable_charges": [1, -1], "transition_levels": [{"charges": "+1/-1", "above_valence_band_eV": 2.58, "below_conduction_band_eV": 0.38}]}, "ground_state": {"method": "r²SCAN", "program": "our DFT code", "energy_above_hull_meV_per_atom": 12, "magnetic_order": "none"}, "notes_on_the_results": {"notes": ["VASP then ran DD-RSH-CAM on three of the defect's structures and on the perfect cell, with the atoms held. Those are the states that were stable in r²SCAN or might become so, and the hybrid hasn't tested any other charge. The valence-band top is the perfect cell's highest level, moved by r²SCAN's step from its k-point to the true top, and the gap of 3.0 eV is DD-RSH-CAM's by our DFT code. DD-RSH-CAM's share of exact exchange falls from 100% at short range to 18% at long range, which is the inverse of the crystal's electronic permittivity, and is half way between at 0.4 Å.", "As the Fermi level rises through the gap, the defect's charge goes from +1 to −1. (+1/−1) lies 2.58 eV above the valence-band top and 0.38 eV below the conduction-band bottom. It takes more than one electron at once (negative U), and there the charge 0 lies 0.35 eV higher by a hydrogen-like estimate.", "Counting from the valence-band top, the study from r²SCAN's energies, in HSE06's gap of 2.4 eV, has (+1/−1) at 2.06 eV. That puts (+1/−1) 0.31 eV below HSE06's conduction-band bottom.", "At a charge of +1, it has 1 S at 1.32 Å, and one Zn atom has moved 0.8 Å away from it. At a charge of −1, it has 1 Zn at 1.78 Å and 2 Cd at 2.21 Å."]}, "run_times": {"this_property": ["Our DFT code, r²SCAN DFPT permittivity and Born charges with their ground state (6 atoms, 120 k-points, 540-point k-mesh for the density and further k-points of its own for the field's response): 31 s on 16 vCPUs (AMD EPYC).", "Our DFT code, RPA@r²SCAN dielectric matrix at one q-point with its ground state (6 atoms, 9 k-points, 1,254 empty bands, 150 eV screening cutoff): 55 s on 16 vCPUs (Intel Xeon).", "Our DFT code, DD-RSH-CAM single point (6 atoms, 72 k-points): 26 s on 16 vCPUs (Intel Xeon).", "Our DFT code, r²SCAN single point (6 atoms, 64 k-points): 4 s on 4 vCPUs (Intel Xeon 6975P-C).", "Our DFT code, HSE06 single point (6 atoms, 72 k-points): 13 s on 16 vCPUs (AMD EPYC).", "Our DFT code, r²SCAN single point with band energies (6 atoms, 135 k-points, bands at 4 k-points): 7 s on 4 vCPUs (Intel Xeon 6975P-C).", "Our DFT code, r²SCAN DFPT Γ-point phonons, permittivity and Born charges with their ground state (6 atoms, 120 k-points, 540-point k-mesh for the density and further k-points of its own for the field's response): 2.2 min on 4 vCPUs (Intel Xeon 6975P-C).", "pydefect, finite-size charge corrections, 14 runs: 1 to 3 s each on 4 vCPUs (AMD EPYC), summing to 28 s.", "Its runs, timed or not, include those on the perfect crystal, and the semilocal search for the defect's structures."]}}